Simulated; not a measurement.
{"material": "amorphous Sn₀.₆Zr₀.₄O₂ on 4H-SiC", "family": "amorphous insulators on GaN and silicon carbide", "design": {"channel": "4H-SiC", "host": "Sn", "guest": "Zr", "share": 0.4, "nitrogen": 0}, "what": "one cell of amorphous Sn₀.₆Zr₀.₄O₂", "formula": "Sn21Zr14O70", "method": "Quenched from the melt with the learned potential PET-MAD, which also gave the vibrations, and relaxed with its cell in r²SCAN (our DFT code). The gap with vibrations is from one snapshot, so its difference from the gap at rest is noisy. A gap is at Γ. It passes over one filled level for every 20 anions, and up to as many empty ones that are spread over fewer than ten atoms. The optical permittivity is from r²SCAN in VASP.", "check_against_measurements": {"summary": "Barriers for holes were compared with 18 photoemission values from three groups, mostly of simple oxides on GaN. A change of insulator within one group's values was 0.63 eV off, against 1.03 eV for predicting no change, but among the metal oxides alone it was hardly better than predicting no change. Barriers for electrons failed the same check (1.6 eV off, no better than no change), and oxynitrides, the interface's own dipole and the other properties are unchecked.", "properties": {"barrier for holes": {"bar": "missed, with an error in a change of 0.63 eV, where 0.5 was allowed and predicting no change gives 1.03", "least_change_taken_as_resolved": "0.65 eV"}}, "failed": {"barrier for electrons": "an error in a change of 1.63 eV, against a bar of 0.50 and 1.60 for predicting no change"}}, "known_limit": "Against 12 measured cases on GaN and SiC, ten of this method's conduction edges were within about 0.8 eV, as often high as low. MgO's was about 3 eV too low, and that of an oxide of Al and Ti 1.5 eV too high. So a change in the barrier for electrons between insulators was no better than predicting none.", "caveats": ["By our own rule, a cell is partly crystallised if its cations' strongest Bragg peak is over half a perfect crystal's. Glassy ones have 0.15 to 0.4 of it, and some lie between.", "The hybrid's gaps of these glasses can miss those of real films by about 2 eV either way. Silica's is 9.9 eV against a measured 8.9 (Afanas'ev and Stesmans, 2000), and MgO's barriers on GaN are 2.3 eV for holes and 0.1 for electrons, against a measured 1.2 and 2.8 (Supardan and colleagues, 2019)."], "quench_ps": 14.4, "partly_crystallised": false, "density_g_cm3": 5.827, "optical_permittivity_zz": 4.134, "gap_ev": {"r2scan": 2.569, "hse06": 3.611, "dielectric_dependent_pbe0": 4.28, "dielectric_dependent_pbe0_with_vibrations": 4.092}, "cations": {"Sn": {"anions_around": 5.762, "median_bond_angstrom": 2.069}, "Zr": {"anions_around": 7.0, "median_bond_angstrom": 2.165}}, "largest_force_left_ev_angstrom": 0.048, "structure_from_learned_potential": {"lattice_angstrom": [[11.227, 0.0, 0.0], [0.0, 11.227, 0.0], [0.0, 0.0, 11.227]], "sites_fractional": [["Sn", 0.7558, 0.2387, 0.7258], ["O", 0.7053, 0.5931, 0.2877], ["Sn", 0.869, 0.6309, 0.3384], ["Zr", 0.9137, 0.6956, 0.8706], ["Sn", 0.6082, 0.4631, 0.6978], ["O", 0.3433, 0.4905, 0.4826], ["O", 0.0888, 0.0659, 0.6962], ["Zr", 0.2107, 0.1683, 0.8031], ["Zr", 0.3422, 0.6391, 0.3739], ["O", 0.0952, 0.2341, 0.9145], ["Zr", 0.069, 0.1374, 0.254], ["O", 0.1116, 0.436, 0.5263], ["O", 0.887, 0.4764, 0.4648], ["O", 0.4967, 0.7634, 0.2857], ["O", 0.9238, 0.858, 0.755], ["O", 0.2929, 0.5789, 0.7168], ["O", 0.6187, 0.1655, 0.0287], ["Sn", 0.7855, 0.9617, 0.3672], ["O", 0.188, 0.0019, 0.899], ["O", 0.9425, 0.6268, 0.682], ["O", 0.6087, 0.5443, 0.5395], ["Sn", 0.0755, 0.4166, 0.3481], ["O", 0.1845, 0.5566, 0.3292], ["Sn", 0.9552, 0.0896, 0.567], ["Sn", 0.1542, 0.5842, 0.1504], ["O", 0.4081, 0.2466, 0.4303], ["Zr", 0.1128, 0.4024, 0.9463], ["O", 0.5383, 0.6002, 0.7785], ["O", 0.9579, 0.2831, 0.3379], ["O", 0.4178, 0.746, 0.9433], ["O", 0.9103, 0.2707, 0.6043], ["O", 0.7887, 0.7111, 0.4881], ["O", 0.5797, 0.8728, 0.7571], ["O", 0.3303, 0.6267, 0.1838], ["Sn", 0.2632, 0.1448, 0.4892], ["O", 0.9497, 0.1696, 0.1287], ["O", 0.1097, 0.7493, 0.1472], ["Zr", 0.6066, 0.461, 0.1948], ["Sn", 0.7463, 0.9592, 0.7958], ["O", 0.1955, 0.2739, 0.3342], ["O", 0.7498, 0.5938, 0.9098], ["O", 0.6114, 0.8537, 0.0603], ["Sn", 0.7944, 0.8713, 0.0955], ["Sn", 0.3632, 0.2182, 0.2531], ["O", 0.1274, 0.9775, 0.1672], ["Sn", 0.9422, 0.773, 0.5732], ["O", 0.4238, 0.073, 0.9972], ["O", 0.7964, 0.4282, 0.736], ["Sn", 0.553, 0.0199, 0.1138], ["O", 0.9665, 0.9798, 0.3073], ["O", 0.6215, 0.9005, 0.4157], ["O", 0.1287, 0.4095, 0.1279], ["O", 0.7508, 0.7949, 0.8621], ["Zr", 0.6115, 0.6964, 0.4277], ["Zr", 0.5084, 0.3983, 0.4611], ["O", 0.3327, 0.2918, 0.8706], ["O", 0.496, 0.0795, 0.2675], ["O", 0.0896, 0.1055, 0.4545], ["O", 0.2399, 0.2402, 0.6335], ["O", 0.213, 0.5624, 0.9719], ["Zr", 0.9736, 0.4527, 0.6427], ["O", 0.2393, 0.1721, 0.1302], ["O", 0.6712, 0.3105, 0.5776], ["O", 0.7352, 0.024, 0.1886], ["Zr", 0.273, 0.6803, 0.8498], ["Sn", 0.8057, 0.311, 0.4375], ["O", 0.7397, 0.3716, 0.0915], ["O", 0.3805, 1.0, 0.5364], ["O", 0.0065, 0.7312, 0.4023], ["O", 0.4558, 0.3791, 0.643], ["O", 0.1054, 0.8332, 0.5944], ["Sn", 0.0952, 0.847, 0.2915], ["O", 0.386, 0.9047, 0.1485], ["Sn", 0.7906, 0.4261, 0.9287], ["Sn", 0.4299, 0.9381, 0.6943], ["O", 0.4654, 0.3489, 0.1915], ["Sn", 0.2632, 0.0086, 0.0603], ["O", 0.8087, 0.1283, 0.4439], ["Sn", 0.112, 0.8972, 0.7585], ["O", 0.8396, 0.0807, 0.7066], ["O", 0.5008, 0.5429, 0.3391], ["O", 0.632, 0.113, 0.7829], ["Zr", 0.4897, 0.2028, 0.8779], ["O", 0.9082, 0.7609, 0.0313], ["O", 0.8363, 0.2544, 0.8952], ["Zr", 0.272, 0.427, 0.6344], ["O", 0.3889, 0.0939, 0.7677], ["O", 0.4473, 0.7529, 0.4926], ["O", 0.8082, 0.8066, 0.2625], ["O", 0.2614, 0.8146, 0.3581], ["O", 0.8035, 0.004, 0.9663], ["O", 0.9589, 0.4997, 0.9267], ["O", 0.5688, 0.6026, 0.0682], ["Sn", 0.4524, 0.7334, 0.1186], ["O", 0.8722, 0.931, 0.5267], ["O", 0.1015, 0.7458, 0.8578], ["Sn", 0.7959, 0.1705, 0.0528], ["O", 0.286, 0.0571, 0.3358], ["O", 0.6162, 0.3474, 0.8415], ["O", 0.9752, 0.5329, 0.2384], ["Zr", 0.6004, 0.7015, 0.8988], ["O", 0.6591, 0.3551, 0.3442], ["O", 0.2946, 0.8437, 0.7516], ["Zr", 0.4208, 0.919, 0.3683], ["O", 0.1136, 0.4182, 0.7526]]}, "structure_after_r2scan": {"lattice_angstrom": [[10.806, 0.187, -0.118], [0.187, 11.124, 0.376], [-0.118, 0.376, 11.61]], "sites_fractional": [["Sn", 0.7574, 0.2339, 0.7104], ["O", 0.7069, 0.6077, 0.2801], ["Sn", 0.8799, 0.6328, 0.3273], ["Zr", 0.9116, 0.6824, 0.8689], ["Sn", 0.5979, 0.4978, 0.7255], ["O", 0.3555, 0.5072, 0.5163], ["O", 0.0773, 0.0627, 0.6951], ["Zr", 0.1892, 0.1702, 0.7908], ["Zr", 0.3418, 0.6399, 0.3752], ["O", 0.1495, 0.2148, 0.9513], ["Zr", 0.0767, 0.1456, 0.2647], ["O", 0.1191, 0.4431, 0.5462], ["O", 0.8981, 0.4698, 0.4612], ["O", 0.4917, 0.7699, 0.2819], ["O", 0.9103, 0.8533, 0.7691], ["O", 0.2127, 0.5325, 0.7603], ["O", 0.6272, 0.1658, 0.0185], ["Sn", 0.7938, 0.9615, 0.3503], ["O", 0.176, 0.9976, 0.8925], ["O", 0.9393, 0.6196, 0.6789], ["O", 0.6156, 0.5534, 0.5607], ["Sn", 0.0755, 0.4183, 0.3778], ["O", 0.207, 0.5287, 0.3236], ["Sn", 0.9516, 0.0722, 0.5571], ["Sn", 0.1592, 0.5714, 0.1493], ["O", 0.4234, 0.257, 0.433], ["Zr", 0.1466, 0.4035, 0.9283], ["O", 0.4743, 0.6174, 0.7906], ["O", 0.9636, 0.2855, 0.3392], ["O", 0.4015, 0.7658, 0.948], ["O", 0.9126, 0.2599, 0.5923], ["O", 0.7995, 0.7022, 0.4707], ["O", 0.5803, 0.8758, 0.764], ["O", 0.3338, 0.6337, 0.1882], ["Sn", 0.2718, 0.1524, 0.4876], ["O", 0.9474, 0.184, 0.1397], ["O", 0.1029, 0.7415, 0.1455], ["Zr", 0.6097, 0.472, 0.1923], ["Sn", 0.7493, 0.9556, 0.8033], ["O", 0.2014, 0.2794, 0.3485], ["O", 0.7169, 0.5834, 0.8494], ["O", 0.6017, 0.8652, 0.0603], ["Sn", 0.7924, 0.843, 0.0806], ["Sn", 0.3765, 0.2314, 0.2617], ["O", 0.1187, 0.9907, 0.1585], ["Sn", 0.9531, 0.7564, 0.5569], ["O", 0.4088, 0.1233, 0.0008], ["O", 0.7853, 0.4117, 0.7256], ["Sn", 0.5427, 0.0333, 0.1107], ["O", 0.9801, 0.9827, 0.32], ["O", 0.6312, 0.8932, 0.3981], ["O", 0.1222, 0.41, 0.0956], ["O", 0.743, 0.7959, 0.8988], ["Zr", 0.6163, 0.6939, 0.4235], ["Zr", 0.5245, 0.4006, 0.4811], ["O", 0.3199, 0.3205, 0.836], ["O", 0.5065, 0.0883, 0.2642], ["O", 0.0958, 0.1047, 0.4613], ["O", 0.2501, 0.2396, 0.6256], ["O", 0.2393, 0.5611, 0.9818], ["Zr", 0.9692, 0.4411, 0.6491], ["O", 0.2369, 0.1864, 0.1596], ["O", 0.6728, 0.2906, 0.5578], ["O", 0.7409, 0.0128, 0.1755], ["Zr", 0.2824, 0.6665, 0.8453], ["Sn", 0.81, 0.3037, 0.4327], ["O", 0.7354, 0.4064, 0.0851], ["O", 0.3931, 0.0042, 0.5422], ["O", 0.0285, 0.7184, 0.4005], ["O", 0.4799, 0.3729, 0.6661], ["O", 0.0994, 0.8359, 0.6077], ["Sn", 0.0936, 0.8463, 0.2731], ["O", 0.3772, 0.9331, 0.1318], ["Sn", 0.7858, 0.4174, 0.9228], ["Sn", 0.4215, 0.9486, 0.7045], ["O", 0.465, 0.364, 0.1833], ["Sn", 0.2384, 0.0561, 0.0459], ["O", 0.8101, 0.1212, 0.4288], ["Sn", 0.1025, 0.8922, 0.767], ["O", 0.8245, 0.0683, 0.6881], ["O", 0.5054, 0.5446, 0.3549], ["O", 0.6301, 0.1239, 0.7883], ["Zr", 0.4883, 0.2232, 0.8688], ["O", 0.8904, 0.6986, 0.0361], ["O", 0.8372, 0.2449, 0.8932], ["Zr", 0.2839, 0.4157, 0.6543], ["O", 0.3783, 0.0985, 0.7771], ["O", 0.4512, 0.757, 0.4869], ["O", 0.8482, 0.8078, 0.2464], ["O", 0.2618, 0.8189, 0.3503], ["O", 0.8288, 0.9889, 0.9646], ["O", 0.9574, 0.4931, 0.8987], ["O", 0.5695, 0.6244, 0.0662], ["Sn", 0.439, 0.7578, 0.1188], ["O", 0.8685, 0.9169, 0.5185], ["O", 0.0994, 0.7342, 0.8623], ["Sn", 0.8103, 0.1453, 0.0458], ["O", 0.294, 0.0625, 0.3459], ["O", 0.6032, 0.3725, 0.8656], ["O", 0.9877, 0.5253, 0.244], ["Zr", 0.5794, 0.7102, 0.9048], ["O", 0.6616, 0.3671, 0.3438], ["O", 0.2915, 0.8374, 0.7468], ["Zr", 0.4249, 0.9199, 0.3746], ["O", 0.0807, 0.3366, 0.7596]]}, "run_times": ["r²SCAN and HSE06 on the channel's crystal in our DFT code (8 atoms): 8 s on 16 vCPUs (Intel Xeon).", "melt, quench and vibrations of the glass with PET-MAD, 6 runs (105 atoms): 2,007 to 2,516 s each on 4 vCPUs (AMD EPYC).", "r²SCAN relaxation of the glass in our DFT code, 6 runs (105 atoms): 172 to 466 s each on 16 vCPUs (AMD EPYC, Intel Xeon).", "levels of the glass in our DFT code, once with HSE06 and twice with dielectric-dependent PBE0, 6 runs (105 atoms): 337 to 797 s each on 16 vCPUs (AMD EPYC, Intel Xeon).", "melt and quench of the insulator on the channel with PET-MAD, 10 runs (279 atoms): 1,041 to 1,678 s each on 16 vCPUs (AMD EPYC).", "r²SCAN relaxation of the stack in our DFT code, 10 runs (375 atoms): 223 to 740 s each on 16 vCPUs (Intel Xeon)."]}